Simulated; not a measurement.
{"formula": "Co2PtTe4", "space_group": "Fd-3m", "property": "optical response and colour of a metal", "method": {"name": "r²SCAN", "program": "dft", "known_error": "In our tests on 21 metals, its reflectance near 633 nm missed the measured one by 4 percentage points in the median, but by 19 to 28 in copper, TiN and AuAl₂, and in an earlier test by 38 in VN."}, "notes": ["The spectrum is that of independent particles, without local fields or spin–orbit coupling. The free electrons' damping isn't calculated, but taken as 0.1 eV. The transitions between bands are smeared by 0.1 eV, and their lifetimes, which would smooth peaks and dips, are left out.", "A reflectance is a flat surface's at normal incidence, and the colour is that of its mirror reflection in daylight. They and ε are means over polarisations. The film is free-standing and has that mean ε, and the sunlight is AM1.5G. The sphere is far smaller than the wavelength, and a value for a range is a mean over photon energy. The dip is the lowest clear local minimum from 390 to 750 nm, and its place is only rough.", "The lowest plasmon is taken as the first energy at which ε₁ rises through zero with an ε₂ under 2, or under 5 if that zero is sharp. The strongest peak of energy loss can lie far higher.", "The remaining notes are on the crystal's structure and ground state.", "r²SCAN puts the magnetic metals Cr, Fe and Co too low in energy beside many of their compounds, so this crystal's energy above the hull may be too high."], "structure": {"origin_choice": 2, "cell": {"a": 10.746}, "sites": [["Co", "16c", 0, 0, 0], ["Pt", "8b", 0.375, 0.375, 0.375], ["Te", "32e", 0.2367, 0.2367, 0.2367]], "relaxed_in": "r²SCAN", "starting_structure": "a guess, made by putting other elements into a known structure and scaling its cell"}, "values": {"unscreened_plasma_energy_of_free_electrons_eV": 2.83, "lowest_plasmon_eV": 4.64, "interband_onset_eV": null, "width_of_clear_window_above_plasmon_eV": 0.0, "reflectance_percent": {"450 nm": 46, "550 nm": 50, "633 nm": 50, "650 nm": 50}, "permittivity_at_633_nm": {"ε1": 3.7, "ε2": 19}, "dip_in_reflectance": {"wavelength_nm": 460, "reflectance_percent": 46}, "interband_ε2": {"0.5 eV": 42, "0.75 eV": 38, "1 eV": 22, "1.25 eV": 20, "1.5 eV": 18, "2 eV": 19, "3 eV": 15, "5 eV": 5.5}, "colour_CIELAB": {"L*": 76, "a*": -2, "b*": 3, "C*": 4}, "sunlight_absorbed_by_an_opaque_piece_percent": 48, "daylight_through_a_10_nm_film_percent": 25, "absorption_of_a_small_sphere_in_water_um2_per_um3": {"400 to 700 nm": 15, "700 to 1350 nm": 6.3}, "mean_interband_ε2_from_800_to_2500_nm": 26}, "ground_state": {"method": "r²SCAN", "program": "dft", "energy_above_hull_meV_per_atom": 62, "magnetic_order": "none"}, "notes_on_the_results": {"notes": ["The mean ε₁ first rises through zero at 0.70 eV, but with an ε₂ of 39 that is too damped to count as a plasmon. The lowest zero that is sharp, or has little loss, is the plasmon at 4.64 eV.", "Up to 8 eV, the mean ε₂ of the transitions between bands has a local peak of 8.5 at 5.4 eV. It is already over 1 at 0.3 eV, the lowest energy that is looked at, so no onset is given. It is over 1 at the plasmon, so no clear window, in which it would stay under 1, opens there.", "Between 0.5 and 5 eV, a small sphere of it in water absorbs with its most prominent peak at 4.56 eV, where its cross-section for each volume is 75 μm² per μm³ and ε is −0.73 + 5.0i. The sphere's plasmon needs ε₁ near −3.5 and a small ε₂."]}, "run_times": {"this_property": ["r²SCAN single point with independent-particle optics (14 atoms, 6×6×6 k-mesh, 236 bands, k·p interpolation between the k-points): 65 s on 4 vCPUs (AMD EPYC)."]}}